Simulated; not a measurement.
{"formula": "Ra2YBiO6", "space_group": "Fm-3m", "property": "spin–orbit splittings at the band edges", "method": {"name": "r²SCAN with spin–orbit coupling", "program": "dft", "known_error": "In our tests on 11 semiconductors with no atom heavier than tellurium, r²SCAN's split-off energies were typically 5% under the measured ones (in Carrier and Wei, arXiv:cond-mat/0403409), while its gaps are usually too narrow, and its spin splittings have had only one test against measurement (Sakano et al., arXiv:1205.3005)."}, "notes": ["The bands, and so the gap, were made self-consistent with spin–orbit coupling, with no atom moved.", "The crystal has an inversion, which with time reversal keeps every level twofold, so no band's spins are split.", "The remaining notes are on the crystal's structure and ground state.", "Nearly all the compounds of Ra from which the hull is built are copies of like elements' compounds, so a missing competing phase is likelier than usual.", "The gap in r²SCAN is typically 20 to 30% too narrow, by our tests."], "structure": {"cell": {"a": 8.685}, "sites": [["Ra", "8c", 0.25, 0.25, 0.25], ["Y", "4a", 0, 0, 0], ["Bi", "4b", 0.5, 0.5, 0.5], ["O", "24e", 0.2574, 0, 0]], "relaxed_in": "r²SCAN", "starting_structure": "a guess, made by putting other elements into another crystal's structure, with its cell estimated from like compounds, by learned potentials and a fit to DFT's volumes"}, "values": {"r²SCAN_gap_without_the_coupling_eV": 2.58, "r²SCAN_gap_with_the_coupling_eV": 2.62, "valence_top_at": "Γ", "conduction_bottom_at": "Γ", "valence_spin_splitting_meV": 0, "valence_spin_splitting_coefficient_α_eV_Å": 0, "conduction_spin_splitting_meV": 0, "conduction_spin_splitting_coefficient_α_eV_Å": 0}, "ground_state": {"method": "r²SCAN", "program": "dft", "energy_above_hull_meV_per_atom": 0, "magnetic_order": "none"}, "notes_on_the_results": {"notes": ["Without the coupling, the valence edge at Γ has three levels within 1.0 meV. With it, the second pair of levels there lies under 1 meV lower than the first, and the third 17 meV lower. The closest fit to one threefold level has a split-off energy of 17 meV. That doesn't count as a value, since unrelated levels can fit so small an energy by chance.", "Without the coupling, the conduction edge isn't a threefold level that lies clear of the other bands, so it gets no split-off energy.", "The remaining notes are on the crystal's structure and ground state.", "The crystal's relaxation began in space group R-3 with 10 atoms in the primitive cell, and ended within 0.03 Å of the higher symmetry of space group Fm-3m."]}, "run_times": {"this_property": ["r²SCAN+SOC single point with band energies (10 atoms, 4×4×4 k-mesh, with a search for the band edges over many further k-points): 83 s on 16 vCPUs (Intel Xeon)."]}}